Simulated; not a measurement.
{"formula": "Na4CeO4", "space_group": "C2/m", "property": "orbital make-up of the electronic states", "method": {"name": "r²SCAN, with Löwdin's projections of the states", "program": "our DFT code", "known_error": "In our tests on 61 crystals, our DFT code and VASP agreed within 0.05 eV on a centre and 1 point on a share nine times in ten, but another choice of orbitals often changes a share by 10 to 60% of itself, and typically moves a centre by 0.1 eV, or by 0.3 for an early metal's d and 0.7 for a metal's p."}, "notes": ["Our DFT code projects the states on free atoms' orbitals, made orthogonal by Löwdin's method, and our own script averages over energy, so counts and shares are approximate.", "A shell's centre is the mean energy of the middle 80% of its filled states, over all its element's atoms, and its marks are the means around their 10% and 90% points. Its count includes its share of the bonds, so a formally empty shell has one too.", "What a shell has below the lowest energy that is counted, as in the 2s bands of N, O and F, is left out, so its count can be short.", "Energies are from the valence-band top, and states are counted down to −12 eV. A shell may have gaps between its marks, so its centre is a mean and needn't be a level. Weight in a distant band can pull a mark far out, and the centre too.", "The shares of the highest filled and the lowest empty state are means over any states that are degenerate with them. Those within 0.3 eV can differ, since a flatter band nearby can outweigh that state.", "The rest of the states lies in shells that aren't named, such as most elements' outer s, or in no orbital, as between the atoms. Most metals' empty p shells aren't projected on, so their neighbours' counts and shares take in part of that weight.", "The d shell of Ce is wide enough to take in part of the neighbours' states, so its weight in the filled states can be too high.", "These states are calculated without spin–orbit coupling, which would split Ce 4f.", "The remaining notes are on the crystal's structure and ground state.", "The gap in r²SCAN is typically 20 to 30% too narrow, by our tests."], "structure": {"cell": {"a": 11.368, "b": 3.52, "c": 8.16, "beta": 121.89}, "sites": [["Na", "4i", 0.2049, 0, 0.8192], ["Na", "4i", 0.3653, 0, 0.6024], ["Ce", "2a", 0, 0, 0], ["O", "4i", 0.1996, 0, 0.2775], ["O", "4i", 0.4247, 0, 0.109]], "relaxed_in": "r²SCAN", "starting_structure": "a calculated one from the Alexandria database"}, "values": {"filled_shells": {"Ce 5d": {"electrons_per_atom": 1.5, "centre_eV": -1.94, "lower_mark_eV": -2.5, "upper_mark_eV": -0.9}, "Ce 4f": {"electrons_per_atom": 0.9, "centre_eV": -0.68, "lower_mark_eV": -1.5, "upper_mark_eV": -0.1}, "O 2p": {"electrons_per_atom": 5.0, "centre_eV": -1.08, "lower_mark_eV": -2.2, "upper_mark_eV": -0.3}}, "shares_within_0.3_eV_of_the_valence_band_top_percent": {"O 2p": 81, "Ce 4f": 11, "the rest": 8}, "shares_within_0.3_eV_of_the_conduction_band_bottom_percent": {"Ce 4f": 97, "O 2p": 1, "the rest": 1}, "shares_of_the_highest_filled_state_percent": {"O 2p": 83, "Ce 4f": 10, "the rest": 7}, "shares_of_the_lowest_empty_state_percent": {"Ce 4f": 98, "the rest": 2}}, "ground_state": {"method": "r²SCAN", "program": "our DFT code", "energy_above_hull_meV_per_atom": 10, "magnetic_order": "none"}, "run_times": {"this_property": ["Our DFT code, r²SCAN single point with density of states (9 atoms, 8×8×8 k-mesh, 17×17×17 k-mesh for the density of states): 30 s on 16 vCPUs (AMD EPYC)."]}}